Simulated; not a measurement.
{"formula": "PaRuPt2", "space_group": "P4/mmm", "property": "relaxed structure and formation energy", "method": {"name": "r²SCAN", "program": "dft", "known_error": "On compounds of Pa to Cm in our tests, with or without rVV10, it missed over 50 measured formation enthalpies by 0.07 to 0.08 eV per atom and 147 volumes by 2.2% on average. Its competing phases and elements may have used any of our builds. Put on one zero, their energies agreed within 0.13 meV per atom in nine of ten, but about one magnetic run in fifty ended in another state."}, "notes": ["A learned potential took the relaxation's first steps, and DFT finished it. No distortion of lower symmetry was looked for, except any that an order of spins or orbitals brings, so the crystal may be unstable against one.", "The values with spin–orbit coupling rest on a further run, with no atom moved. All the others leave it out. With Pa to Cm we haven't tested the coupling's effect on the formation energy against measurement, and it can differ much between functionals and between programs.", "The hull is built from a list of measured and predicted phases of these elements, in the same method. Most of those were relaxed by a learned potential and then loosely by DFT, which in a few left the potential's cell as it was.", "In our tests the cohesive energies of 22 transition metals missed by 0.4 eV per atom on average, and a compound carries its elements' errors in proportion.", "In our tests the cohesive energies of Th to Cm missed by up to 1 eV per atom.", "The states at the Fermi level are averaged over about 0.1 eV.", "Our list of phases has no other structure of this formula, so none was compared.", "Few compounds of Pa have been made, so a missing competing phase is likelier than usual.", "Protactinium has no stable isotope, so this crystal is radioactive.", "DFT can miss strong correlation in the 5f bands of protactinium, so the real states at the Fermi level may be quite different."], "values": {"formation_energy_eV_per_atom": -0.931, "energy_above_hull_meV_per_atom": 0, "cohesive_energy_eV_per_atom": 6.94, "band_gap_eV": 0.0, "states_at_fermi_level_per_eV_per_atom": 0.82, "unenhanced_sommerfeld_coefficient_mJ_per_K2_per_mol_of_atoms": 1.94, "density_g_per_cm3": 17.49, "volume_Å3_per_atom": 17.15, "magnetic_order": "none", "formation_energy_with_spin_orbit_eV_per_atom": -0.945, "band_gap_with_spin_orbit_eV": 0.0, "states_at_fermi_level_with_spin_orbit_per_eV_per_atom": 0.83, "dimensions_of_bonding": 3, "is_polar": false, "nearest_neighbours_Å": {"Pa–Ru": 2.83, "Pt–Pt": 2.83}, "neighbours": {"Pa": "4 Ru at 2.83 Å and 8 Pt at 2.93 Å [cuboctahedron]", "Ru": "4 Pa at 2.83 Å and 8 Pt at 2.93 Å [cuboctahedron]", "Pt": "4 Pt at 2.83 Å, 4 Pa at 2.93 Å and 4 Ru at 2.93 Å [cuboctahedron]"}, "shortest_distances_of_other_pairs_Å": {"Pa–Pa": 4.0, "Ru–Ru": 4.0}, "lowest_mixture_of_other_formulas": [{"formula": "PaPt3", "space_group": "P6_3/mmc", "share_of_atoms": 0.5, "formation_energy_eV_per_atom": -1.091, "structure_is_from": "the Materials Project"}, {"formula": "PaRu2Pt", "space_group": "P4/mmm", "share_of_atoms": 0.5, "formation_energy_eV_per_atom": -0.707, "structure_is_from": "OQMD"}], "energy_above_that_mixture_meV_per_atom": -32}, "structure": {"cell": {"a": 3.996, "c": 4.296}, "sites": [["Pa", "1a", 0, 0, 0], ["Ru", "1c", 0.5, 0.5, 0], ["Pt", "2e", 0, 0.5, 0.5]], "relaxed_in": "r²SCAN", "before_relaxation": {"source": "a calculated one from the Open Quantum Materials Database", "space_group": "P4/mmm", "cell": {"a": 4.024, "c": 4.326}, "sites": [["Pa", "1a", 0, 0, 0], ["Ru", "1c", 0.5, 0.5, 0], ["Pt", "2e", 0, 0.5, 0.5]]}}, "notes_on_the_results": {"notes": ["The formation energy is relative to tetragonal Pa, hcp Ru and fcc Pt.", "The relaxed crystal is itself among the listed phases, one from Alexandria.", "No lower state came from starting with parallel or opposed spins."]}, "run_times": {"relaxation_and_ground_state": ["The learned potential PET-MAD, first guess at the structure, which DFT may not use (4 atoms): 10 s on 4 vCPUs (AMD EPYC).", "r²SCAN single point, 16 runs: from 5 s (4 atoms, 512 k-points, light settings) to 30 s (8 atoms, 250 k-points, spin-polarised, light settings) on 4 vCPUs (Intel Xeon), summing to 4.2 min.", "r²SCAN relaxation (4 atoms, 588 k-points, 5 steps): 19 s on 4 vCPUs (Intel Xeon).", "r²SCAN relaxation (4 atoms, 3,136 k-points, 5 steps): 12 s on 16 vCPUs (Intel Xeon).", "r²SCAN single point with band energies (4 atoms, 588 k-points, bands at 273 k-points): 16 s on 4 vCPUs (Intel Xeon).", "r²SCAN single point with density of states (4 atoms, 2,000 k-points): 29 s on 4 vCPUs (Intel Xeon).", "r²SCAN+SOC single point with density of states (4 atoms, 2,000 k-points): 15 s on 16 vCPUs (Intel Xeon).", "Together these used 29 vCPU-minutes."]}}